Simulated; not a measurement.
{"property": "binding of a point defect to a dislocation", "host": "C", "host_structure": "diamond-cubic", "dislocation": "30° Shockley partial", "burgers_vector": "1/6⟨112⟩, 1.45 Å long", "line": "⟨110⟩", "glide_plane": "{111}", "form": "glide set, with its core atoms paired along the line", "defect": "interstitial Li", "series": ["Interstitials at the 30° Shockley partial in diamond, by defect", "Interstitial Li at the dislocations of diamond, by dislocation", "Interstitial Li at the 30° Shockley partial in diamond-cubic elements, by host"], "definition": "The defect's energy in the perfect crystal less that at its best place found at the core, each over the same cell without it, so that a positive value means attraction. The defect is defined by the atoms added and removed, and may take any shape. The main value has the Fermi level at the middle of each method's own gap, and on each side the charge that HSE06 makes stable there, among those found. The cores' own bands keep their filling.", "cell": "A periodic cell of 576 atoms, 10.1 Å long along the line, has two straight dislocations of opposite sign, joined by a ribbon of intrinsic stacking fault. Each lies 11 Å from the nearest other, and the cell was strained to cancel its mean stress, except along the line. One dislocation takes the defect.", "method": "Plane-wave PAW DFT in our DFT code, at 0 K, with no vibrations or spin–orbit coupling. Every run has a cutoff of 330 eV (the middle of its fade, and below the program's default for many elements) and Gaussian smearing of 0.01 eV. r²SCAN relaxed the structures, at its own lattice. The values in HSE06 and a dielectric-dependent r²SCAN hybrid (17.3% exact exchange, which is 1/ε∞ in r²SCAN) are single points on those. Each supercell's energy follows our DFT code's search for lower electronic states, magnetic ones included. The reference is a perfect supercell of 576 atoms with the same length along the line. Forces are under 0.02 eV/Å, at the k-point (¼, ¼, ¼). Charged cells have Kumagai and Oba's correction, with r²SCAN's static permittivity (a mean of 5.8), and the two cells are aligned by the potential at the atoms farthest from the cores. A charge counts only where our own test finds its carriers bound to the defect, and not spread through the cell or along a core. A carrier that only a hybrid's own relaxation would trap is missed.", "search": "At the core the learned potential PET-MAD made 96 relaxations, from unlike hollows and other places and from random leaps. At each charge of the main search another learned potential relaxed 76 starts. In 88 more in all, the interstitial had changed places with a near atom. DFT relaxed 5 structures: the lowest of those, and at other charges its own lowest. The perfect crystal was searched likewise, with 2 in DFT.", "known_errors": "This kind of calculation missed its small check against measurements. In Si, r²SCAN binds neutral O 44% and neutral B 90% more strongly than measured, and neutral Au 53% more weakly, though measurements average over sites. A weaker check of sites, mostly against images of nitride alloys, passed with 9 of 10: in eight cases in GaN, AlN and diamond (four from one experiment) r²SCAN puts the solute on the observed side of the core, as its size alone would, and in GaN it picks the dislocation that gathers more Al, but not the one that gathers more Mg. Binding energies in other hosts, and the charge levels, are unchecked. In 15 repeats, a cell with 1.8 times the atoms changed r²SCAN's binding by 0.025 eV (3%) on average, and by up to 0.08 eV (20%) for a charged dopant in GaAs. In 5, a longer line changed it by 0.016 eV (1%) on average. In 29 random cases, two searches from different seeds, one twice as wide and neither with exchanges of atoms, gave main values within 0.05 eV in 25. For a vacancy and an interstitial in SiC they differed by 0.6 and 0.7 eV (19 and 66%). In 6 cases the energy at some charge differed by over 0.1 eV, so the other charges and the levels are less sure. On 67 bindings in 14 semiconductors, r²SCAN in VASP differed by 0.024 eV (2%) on average, and at most by 0.18 eV (43%), for Cu in InP. That leaves out five in which VASP ended in another spin state, and those in which it gave no value. In 58 tests of r²SCAN, PBEsol and RPBE on small cells, these settings gave forces within 0.5% of those at 600 eV with the default cores.", "charge": {"at_the_core": 1, "in_the_perfect_crystal": 1}, "binding_energy_eV": {"r²SCAN": 2.8, "HSE06": 2.78, "dielectric-dependent r²SCAN hybrid": 2.81}, "agreement": "All find attraction. They span 0.03 eV, or 1% of their mean size.", "by_charge": {"+1": {"r²SCAN at the core": "10 C at 1.77–2.17 Å, 0.0 μB", "r²SCAN in the perfect crystal": "10 C at 1.63–1.84 Å, 0.0 μB", "binding_eV": {"r²SCAN": 2.8, "HSE06": 2.78}}, "0": {"r²SCAN at the core": "10 C at 1.82–2.25 Å, 1.0 μB", "r²SCAN in the perfect crystal": "leaves electrons in a band"}, "−1": {"r²SCAN at the core": "9 C at 1.75–2.14 Å, 0.0 μB", "r²SCAN in the perfect crystal": "not calculated"}}, "charge_levels": {"about": "Transitions between the charges that count, in eV above the perfect crystal's valence edge, so with no shallow, hydrogen-like ones. HSE06 has only the charges that r²SCAN makes stable in or near its gap, at the core or in the crystal. The core's are given only within the window in which the clean core stays neutral, as judged by the clean array's bands and by opening a bond to trap two carriers. Here it's narrowed by a deeper trap, which separate runs found by relaxing a guest's charged form without the guest.", "r²SCAN": {"crystal's_gap": 4.38, "in_the_perfect_crystal": "none found", "window": [0.07, 3.77], "at_the_core": {"+1/0": 2.89, "0/−1": 3.22}, "binding_eV_with_the_Fermi_level_at_the_window's_ends": [2.8, 4.23]}, "HSE06": {"crystal's_gap": 5.29, "in_the_perfect_crystal": "none found", "window": [0.07, 4.58], "at_the_core": {"+1/0": 3.55, "0/−1": 3.84}, "binding_eV_with_the_Fermi_level_at_the_window's_ends": [2.78, 4.55]}}, "structures_in_r²SCAN": {"about": "Of the main states. Atoms are given in Å from the guest, with z along the line, and at the core y normal to {111}. The crystal's nearest neighbours are 1.54 Å apart. An interstitial's clean site is the six nearest atoms of the clean cell. A Löwdin charge depends on its basis, and suits only a comparison of the two places.", "clean_core": {"period_ang": 5.03, "in_5.03_ang_of_line": {"rings_of_3_4_5_or_7_atoms": {"5": 3}, "atoms_without_their_four_usual_neighbours": {}}, "shortest_and_longest_bonds_ang": {"C–C": [1.47, 1.71]}, "least_and_greatest_bond_angle_deg": [91, 125]}, "at_the_core": {"ang_from_the_core's_middle": 0.1, "side": "level with its middle", "clean_site's_Voronoi_volume_percent_over_the_crystal's": 7.5, "electron's_potential_energy_at_the_clean_site_over_the_far_atoms'_eV": -0.1, "nearest_atoms": "10 C at 1.77–2.17 Å", "host_atoms_that_moved_over_0.3_bonds": 0, "Lowdin_charge_e": 0.83, "moment_added_to_the_cell_muB": 0.0, "charge_correction_eV": 0.21, "atoms": ["Li 0.00 0.00 0.00", "C 1.31 0.28 1.16", "C -1.36 0.29 -1.11", "C 0.00 0.93 -1.69", "C 1.15 -1.32 0.86", "C -0.41 -1.81 0.61", "C -1.22 -1.28 -0.83", "C -0.04 0.93 1.74", "C 1.32 0.26 -1.50", "C -1.37 0.27 1.55", "C 2.01 0.79 -0.16", "C -2.07 0.79 0.22", "C 1.14 -1.31 -1.70", "C -1.21 -1.28 1.75", "C 1.86 -1.84 -0.42", "C -0.41 -1.79 -1.95", "C -0.01 2.39 -1.28", "C -0.03 2.39 1.35"]}, "in_the_perfect_crystal": {"nearest_atoms": "10 C at 1.63–1.84 Å", "host_atoms_that_moved_over_0.3_bonds": 0, "Lowdin_charge_e": 0.83, "moment_added_to_the_cell_muB": 0.0, "charge_correction_eV": 0.21, "atoms": ["Li 0.00 0.00 0.00", "C -0.77 0.54 1.33", "C -0.77 0.54 -1.33", "C 1.53 0.54 0.00", "C 0.00 -1.63 0.00", "C 0.75 1.06 1.30", "C 1.50 -1.06 0.00", "C -0.75 -1.06 1.30", "C 0.75 1.06 -1.30", "C -0.75 -1.06 -1.30", "C -1.50 1.06 0.00"]}}, "run_times": ["r²SCAN relaxation of the host alone in the dipole's cell, with a search for lower electronic states, in our DFT code (576 atoms): 303 s on 8 vCPUs (AMD EPYC).", "a search of a defect's sites and shapes, with the learned potential PET-MAD, 2 runs (576 atoms): 416 to 656 s each on 16 vCPUs (AMD EPYC, Intel Xeon).", "r²SCAN relaxation of the defect in the dipole's cell, with a search for lower electronic states, in our DFT code, 5 runs (577 atoms): 15 to 23 s each on one H100.", "relaxations with a learned potential, and not DFT, 13 runs (577 atoms): 7 to 27 s each on one shared H100.", "r²SCAN relaxation of the host after the guest has left, in the dipole's cell, with a search for lower electronic states, in our DFT code (576 atoms): 16 s on one H100.", "HSE06 single point of the defect in the dipole's cell, with a search for lower electronic states, in our DFT code, 3 runs (577 atoms): 21 to 25 s each on one H100.", "HSE06 single point of the host alone in the dipole's cell, with a search for lower electronic states, in our DFT code (576 atoms): 27 s on one H200.", "r²SCAN relaxation of carriers that the clean core traps, in the dipole's cell, with a search for lower electronic states, in our DFT code, 2 runs (576 atoms): 332 to 744 s each on 8 vCPUs (AMD EPYC).", "dielectric-dependent r²SCAN hybrid single point of the defect in the dipole's cell, with a search for lower electronic states, in our DFT code (577 atoms): 28 s on one H100.", "dielectric-dependent r²SCAN hybrid single point of the host alone in the dipole's cell, with a search for lower electronic states, in our DFT code (576 atoms): 30 s on one H200.", "r²SCAN relaxation of the host alone in the perfect supercell, with a search for lower electronic states, in our DFT code (576 atoms): 261 s on 8 vCPUs (AMD EPYC).", "r²SCAN relaxation of the defect in the perfect supercell, with a search for lower electronic states, in our DFT code, 2 runs (577 atoms): 13 to 21 s each on one H100.", "HSE06 single point of the defect in the perfect supercell, with a search for lower electronic states, in our DFT code (577 atoms): 23 s on one H100.", "HSE06 single point of the host alone in the perfect supercell, with a search for lower electronic states, in our DFT code (576 atoms): 25 s on one H200.", "dielectric-dependent r²SCAN hybrid single point of the defect in the perfect supercell, with a search for lower electronic states, in our DFT code (577 atoms): 28 s on one H100.", "dielectric-dependent r²SCAN hybrid single point of the host alone in the perfect supercell, with a search for lower electronic states, in our DFT code (576 atoms): 42 s on one H200."]}